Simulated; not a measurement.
{"formula": "TaRhCu4", "space_group": "F-43m", "property": "relaxed structure and formation energy", "method": {"name": "r²SCAN", "program": "dft", "known_error": "On alloys and other crystals with few anions or none in our tests, it missed measured formation enthalpies by 0.05 eV per atom and volumes by 1.5% on average. Its competing phases and elements may have used any of our builds. Put on one zero, their energies agreed within 0.13 meV per atom in nine of ten, but about one magnetic run in fifty ended in another state."}, "notes": ["A learned potential took the relaxation's first steps, and DFT finished it. No distortion of lower symmetry was looked for, except any that an order of spins or orbitals brings, so the crystal may be unstable against one.", "The values with spin–orbit coupling rest on a further run, with no atom moved. All the others leave it out.", "The hull is built from a list of measured and predicted phases of these elements, in the same method. Most of those were relaxed by a learned potential and then loosely by DFT, which in a few left the potential's cell as it was.", "In our tests the cohesive energies of 22 transition metals missed by 0.4 eV per atom on average, and a compound carries its elements' errors in proportion.", "The states at the Fermi level are averaged over about 0.1 eV.", "The formation energy is relative to bcc Ta, fcc Rh and fcc Cu.", "Our list of phases has no other structure of this formula, so none was compared."], "values": {"formation_energy_eV_per_atom": -0.152, "energy_above_hull_meV_per_atom": 26, "cohesive_energy_eV_per_atom": 4.98, "band_gap_eV": 0.0, "states_at_fermi_level_per_eV_per_atom": 0.2, "unenhanced_sommerfeld_coefficient_mJ_per_K2_per_mol_of_atoms": 0.47, "density_g_per_cm3": 11.85, "volume_Å3_per_atom": 12.57, "magnetic_order": "none", "formation_energy_with_spin_orbit_eV_per_atom": -0.153, "band_gap_with_spin_orbit_eV": 0.0, "states_at_fermi_level_with_spin_orbit_per_eV_per_atom": 0.18, "dimensions_of_bonding": 3, "is_polar": false, "nearest_neighbours_Å": {"Cu–Cu": 2.36, "Rh–Cu": 2.78, "Ta–Cu": 2.78}, "neighbours": {"Ta": "12 Cu at 2.78 Å and 4 Rh at 2.90 Å", "Rh": "12 Cu at 2.78 Å and 4 Ta at 2.90 Å", "Cu": "6 Cu (3 at 2.36 and 3 at 2.38 Å), 3 Rh at 2.78 Å and 3 Ta at 2.78 Å [icosahedron]"}, "lowest_mixture_of_other_formulas": [{"formula": "Cu", "share_of_atoms": 0.6}, {"formula": "TaRh2Cu", "space_group": "I4/mmm", "share_of_atoms": 0.267, "formation_energy_eV_per_atom": -0.489, "structure_is_from": "Alexandria"}, {"formula": "Ta3Rh", "space_group": "Pm-3n", "share_of_atoms": 0.133, "formation_energy_eV_per_atom": -0.364, "structure_is_by_analogy": true}], "energy_above_that_mixture_meV_per_atom": 26}, "structure": {"cell": {"a": 6.707}, "sites": [["Ta", "4a", 0, 0, 0], ["Rh", "4c", 0.25, 0.25, 0.25], ["Cu", "16e", 0.6247, 0.6247, 0.6247]], "relaxed_in": "r²SCAN", "before_relaxation": {"source": "a calculated one from the Alexandria database", "space_group": "F-43m", "cell": {"a": 6.782}, "sites": [["Ta", "4a", 0, 0, 0], ["Rh", "4c", 0.25, 0.25, 0.25], ["Cu", "16e", 0.6247, 0.6247, 0.6247]]}}, "notes_on_the_results": {"notes": ["No lower state came from starting with parallel or opposed spins.", "It has no gap, as the valence and conduction bands overlap, by at least 0.45 eV.", "With spin–orbit coupling it has no gap, as the valence and conduction bands overlap by at least 0.39 eV. Without it there is none, as they overlap by at least 0.45 eV. The two overlaps come from different k-points, so a change in them needn't all be the coupling's."]}, "run_times": {"relaxation_and_ground_state": ["The learned potential PET-MAD, first guess at the structure, which DFT may not use (6 atoms): 16 s on 4 vCPUs (AMD EPYC).", "r²SCAN single point, 9 runs: from 5 s (6 atoms, 432 k-points, light settings) to 25 s (12 atoms, 256 k-points, spin-polarised, light settings) on 4 vCPUs (AMD EPYC), summing to 99 s.", "r²SCAN relaxation (6 atoms, 8×8×8 k-mesh, 4 steps): 11 s on 4 vCPUs (AMD EPYC).", "r²SCAN single point with band energies, 3 runs (6 atoms, 9×9×9 k-mesh): from 7 s (bands at 6 k-points) to 26 s (bands at 332 k-points) on 4 vCPUs (AMD EPYC), summing to 45 s.", "r²SCAN single point with density of states (6 atoms, 6×6×6 k-mesh, 12×12×12 k-mesh for the density of states): 10 s on 4 vCPUs (AMD EPYC).", "r²SCAN+SOC single point with density of states (6 atoms, 6×6×6 k-mesh, 12×12×12 k-mesh for the density of states): 11 s on 16 vCPUs (AMD EPYC).", "r²SCAN+SOC single point with band energies (6 atoms, 6×6×6 k-mesh, bands at 8 k-points): 12 s on 4 vCPUs (AMD EPYC).", "Together these used 16 vCPU-minutes."]}}